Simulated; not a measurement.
{"formula": "In2Te3", "space_group": "I4_1md", "property": "self-trapping of a carrier as a small polaron", "of": {"carrier": "hole"}, "method": {"name": "r²SCAN+rVV10 supercell at one k-point, searched from several distortions in PBEsol, with the carrier's self-interaction avoided by taking its energy from an orbital of the distorted, neutral cell and its forces from a run with a twentieth of it", "program": "VASP 6.6.1, with our DFT code for the permittivities", "known_error": "In 34 cases in oxides and halides, of which only three were free holes, it agreed with measurement on whether a carrier traps itself."}, "notes": ["A starting distortion around a single atom was calculated for Te, and for no other element.", "The values leave out spin–orbit coupling.", "The remaining notes are on the crystal's structure and ground state.", "The gap in r²SCAN+rVV10 is typically 20 to 30% too narrow, by our tests.", "With spin–orbit coupling a gap in r²SCAN+rVV10 is usually too narrow, so it needn't be nearer the real one than the gap without."], "caution": "The crystal's structure or ground state is in some doubt; see the notes after the results.", "values": {"trapping_energy_eV": 0.0}, "structure": {"cell": {"a": 8.071, "c": 12.424}, "sites": [["In", "8b", 0, 0.2342, 0], ["Te", "4a", 0, 0, 0.6119], ["Te", "8b", 0, 0.2385, 0.2251]], "relaxed_in": "r²SCAN+rVV10", "starting_structure": "a calculated one from the Alexandria database"}, "ground_state": {"method": "r²SCAN+rVV10", "program": "our DFT code", "energy_above_hull_meV_per_atom": 39, "magnetic_order": "none"}, "notes_on_the_results": {"notes": ["The supercell has 50 atoms, and its images lie 12.4 Å apart. In that cell, at one mean-value k-point, away from Γ, VASP relaxed four starting distortions with PBEsol, in which none bound the hole, and then the likeliest of them with r²SCAN+rVV10. In r²SCAN+rVV10, at that k-point, the undistorted cell's highest filled orbital is 90% on Te and 10% on In, counting only what lies within spheres about the atoms.", "No self-trapped hole was found. From the likeliest starting structure it spread too far to count as localised in both functionals, even when the forces that it exerts on the atoms were artificially increased. So the trapping energy is given as 0. A large polaron, wider than the cell, isn't ruled out.", "The remaining notes are on the crystal's structure and ground state.", "The crystal lies 39 meV per atom above another structure of this formula, one from our own calculations in space group Cc."]}, "run_times": {"this_property": ["Our DFT code, r²SCAN single point, 2 runs (10 atoms): 11 s (3×3×3 k-mesh) and 19 s (5×5×5 k-mesh) on 4 vCPUs (AMD EPYC).", "Our DFT code, r²SCAN single point with band energies, 2 runs (10 atoms, 3×3×3 k-mesh): 14 s (bands at 8 k-points) and 30 s (bands at 37 k-points) on 4 vCPUs (AMD EPYC).", "Our DFT code, r²SCAN DFPT Γ-point phonons, permittivity and Born charges with their ground state (10 atoms, 75 k-points, further k-points of its own for the field's response): 72 s on 16 vCPUs (AMD EPYC).", "pydefect, finite-size charge corrections: 2 s on 4 vCPUs (AMD EPYC)."]}}